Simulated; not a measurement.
{"formula": "Ba3Fe2O7", "space_group": "I4/mmm", "property": "magnetic ground state among collinear orders", "method": {"name": "r²SCAN+U (U = 2.5 eV on Fe)", "program": "dft", "known_error": "On oxides and halides with a U in our tests, it told rightly whether a magnet has a net moment or is an antiferromagnet in 158 of 184, missed measured ordered moments by 0.3 μB on average, and gave an order to 10 of 11 that really have none. Its competing phases and elements may have used any of our builds. Put on one zero, their energies agreed within 0.13 meV per atom in nine of ten, but about one magnetic run in fifty ended in another state."}, "notes": ["The moments are spins alone, and a site's is that within a sphere whose radius is about 0.4 of its atom's shortest bond.", "A label such as O2 counts that element's sites, in the structure's order.", "The polarisation is averaged over about 0.1 eV."], "caution": "Some of these results are doubtful; see the notes after them.", "values": {"magnetic_order": "ferromagnetic", "kind_of_order_is_decided_in_this_method": false, "net_moment_μB_per_formula_unit": 8.0, "magnetisation_T": 0.56, "site_moments_μB": {"Fe": 3.52, "O2": 0.04, "O3": 0.03}, "spin_polarisation_at_fermi_level_percent": 100, "whole_band_gap_of_the_insulating_spin_eV": 1.43, "list_of_orders": [{"order": "parallel spins", "energy_meV_per_magnetic_atom": 0}, {"order": "spins opposed in none of the Fe–Fe pairs at 3.96 Å, none at 4.00 Å and all at 7.12 Å", "energy_meV_per_magnetic_atom": 0.7}, {"order": "spins opposed in all of the Fe–Fe pairs at 3.96 Å, none at 4.00 Å and none at 7.12 Å", "energy_meV_per_magnetic_atom": 28}, {"order": "spins opposed in all of the Fe–Fe pairs at 3.96 Å, none at 4.00 Å and all at 7.12 Å", "energy_meV_per_magnetic_atom": 28}, {"order": "spins opposed in all of the Fe–Fe pairs at 3.96 Å, all at 4.00 Å and half at 7.12 Å", "energy_meV_per_magnetic_atom": 244}]}, "structure": {"cell": {"a": 3.986, "c": 21.065}, "sites": [["Ba", "2a", 0, 0, 0], ["Ba", "4e", 0, 0, 0.1824], ["Fe", "4e", 0, 0, 0.4056], ["O", "2b", 0, 0, 0.5], ["O", "4e", 0, 0, 0.3144], ["O", "8g", 0, 0.5, 0.0944]], "relaxed_in": "r²SCAN+U (U = 2.5 eV on Fe)", "starting_structure": "a calculated one from the Alexandria database"}, "ground_state": {"method": "r²SCAN+U", "program": "dft", "energy_above_hull_meV_per_atom": 19}, "notes_on_the_results": {"notes": ["By their coarse meshes of k-points, the list's energies can be several meV off.", "The magnetic order is undecided, since the lowest states are too close to rank with confidence. One of them has opposed spins and no net moment, and the values are for another. The pairs that O bridges at over 140° are Fe–O–Fe at 3.98 Å (180°).", "This is the lowest state found from ten collinear starts. The list's distances and energies, per Fe, are from rougher runs with fewer k-points, on the structure relaxed from parallel spins. With the two compared states relaxed and with the full k-points, the best other state lies 0.8 meV per Fe higher. The list leaves out further states, from +36 up.", "The Fe ions lie on a symmetry axis and, by a rough count from the net moment, may have their d level partly filled, and no run started from a Jahn–Teller distortion that alternates from ion to ion. So r²SCAN+U could have missed a gap that needs such a distortion, or an order of the orbitals or charges.", "The electrons with a U may settle in several states, and this is the lowest that a search found in this cell.", "It is a half-metal, with its gap in the minority spin.", "The crystal comes out as a metal with its U, which suits insulators: a U favours moments, and an order of charges or orbitals that would open a gap can be missed."]}}